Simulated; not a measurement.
{"formula": "Y10In3Sn3", "space_group": "P-62m", "property": "surface energy and work function", "of": {"face": "(0 0 0 1)", "terminations": ["Y3Sn3, with 2 Y at 1.70 Å beneath it as cut", "2 Y, with Y3In3 at 1.65 Å beneath it as cut"]}, "method": {"name": "r²SCAN on a slab", "program": "dft", "known_error": "In our r²SCAN tests on four faces of Fe and Ni, work functions were 0.25 to 1.0 eV too low, and Fe's mean surface energy matched measurement; other magnets' are untested."}, "notes": ["The slab was started in the crystal's magnetic order, and no other was tried at the face.", "The surface stress is rough: in our test on one face of a metal, it went from 0.8 to 1.9 N/m with the mesh and the thickness.", "The cut breaks 20.1 Y–Y (3.40 to 3.98 Å), 12.9 Y–Sn (3.23 to 3.63 Å) and 4.3 Y–In (3.63 Å) bonds per nm², for the two new faces together.", "The slab's two sides differ, so its energy and stress are their means, and any pair of numbers is in the order of the terminations.", "The slab is bare and stoichiometric. A learned potential (PET-OMat) chose its cut and starting positions, from which r²SCAN relaxed it, with its middle held. A reconstruction may have been missed, and no other thickness was tried.", "The values leave out spin–orbit coupling."], "caution": "The crystal's structure or ground state is in some doubt; see the notes after the results.", "structure": {"cell": {"a": 8.964, "c": 6.696}, "sites": [["Y", "3f", 0.2404, 0, 0], ["Y", "3g", 0.7603, 0, 0.5], ["Y", "4h", "1/3", "2/3", 0.2462], ["In", "3f", 0.6027, 0, 0], ["Sn", "3g", 0.397, 0, 0.5]], "relaxed_in": "r²SCAN", "starting_structure": "a calculated one from the Alexandria database", "slab": {"atoms": 32, "thickness_A": 13.4, "surface_cell": {"a": 8.96, "b": 8.96, "gamma": 120.0}}}, "values": {"mean_surface_energy_J_per_m2": 1.03, "work_function_eV": [3.96, 2.39], "mean_tensile_surface_stress_averaged_over_directions_N_per_m": 0.1, "outer_atoms_move_out_from_slab_middle_A": [{"Y": -0.25, "Sn": -0.2}, {"Y": -0.01}]}, "ground_state": {"method": "r²SCAN", "program": "dft", "energy_above_hull_meV_per_atom": 0, "magnetic_order": "ferromagnetic"}, "notes_on_the_results": {"notes": ["Another cut of this face gives 1.06 J/m², as the mean of its two sides.", "The remaining notes are on the crystal's structure and ground state.", "DFT often gives a metal weak moments that the real one lacks, so this one's may not be real."]}, "run_times": {"this_property": ["The learned potential PET-OMat, first guess at the structure, which DFT may not use (16 atoms): 10 s on 4 vCPUs (AMD EPYC).", "The learned potential PET-OMat, screening and relaxations of candidate slabs, 3 runs (at most 96 atoms): from 86 s (1 face) to 4.9 min (12 faces) on 16 vCPUs (AMD EPYC), summing to 8.1 min.", "r²SCAN relaxation in a fixed cell, 5 runs (spin-polarised, cell with vacuum): from 4.5 min (32 atoms, 25 k-points, 5 steps) to 30 min (48 atoms, 20 k-points, 6 steps) on 16 vCPUs (Intel Xeon), summing to 68 min.", "r²SCAN relaxation in a fixed cell (96 atoms, 10 k-points, spin-polarised, cell with vacuum, 7 steps): 12 min on 32 vCPUs (AMD EPYC).", "r²SCAN single point, 9 runs (spin-polarised): from 1.9 min (16 atoms, 490 k-points) to 39 min (48 atoms, 35 k-points, cell with vacuum) on 16 vCPUs (Intel Xeon), summing to 1.9 h.", "r²SCAN single point (96 atoms, 21 k-points, spin-polarised, cell with vacuum): 11 min on 32 vCPUs (AMD EPYC).", "Together these used 63 vCPU-hours.", "These runs were for 6 cuts of its faces together."]}}